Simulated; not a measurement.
{"material": "amorphous Hf₀.₉Sr₀.₁O₁.₆₃N₀.₁₈ on 4H-SiC", "family": "amorphous insulators on GaN and silicon carbide", "design": {"channel": "4H-SiC", "host": "Hf", "guest": "Sr", "share": 0.1, "nitrogen": 0.1}, "what": "one periodic stack of amorphous Hf₀.₉Sr₀.₁O₁.₆₃N₀.₁₈ and 4H-SiC(0001), with two interfaces", "formula": "Hf31Sr3C120H24N8O65Si120", "method": "Quenched from the melt with the learned potential PET-MAD, and partly relaxed in r²SCAN with the channel's inner planes held. The barriers use this stack's line-up, HSE06 edges for the channel, and dielectric-dependent PBE0 edges for the vibrating glass. The channel is two mirrored halves, whose backs are capped with hydrogen and face each other across a gap.", "check_against_measurements": {"summary": "Barriers for holes were compared with 18 photoemission values from three groups, mostly of simple oxides on GaN. A change of insulator within one group's values was 0.63 eV off, against 1.03 eV for predicting no change, but among the metal oxides alone it was hardly better than predicting no change. Barriers for electrons failed the same check (1.6 eV off, no better than no change), and oxynitrides, the interface's own dipole and the other properties are unchecked.", "properties": {"barrier for holes": {"bar": "missed, with an error in a change of 0.63 eV, where 0.5 was allowed and predicting no change gives 1.03", "least_change_taken_as_resolved": "0.65 eV"}}, "failed": {"barrier for electrons": "an error in a change of 1.63 eV, against a bar of 0.50 and 1.60 for predicting no change"}}, "known_limit": "Against 12 measured cases on GaN and SiC, ten of this method's conduction edges were within about 0.8 eV, as often high as low. MgO's was about 3 eV too low, and that of an oxide of Al and Ti 1.5 eV too high. So a change in the barrier for electrons between insulators was no better than predicting none.", "caveats": ["By our own rule, a cell is partly crystallised if its cations' strongest Bragg peak is over half a perfect crystal's. Glassy ones have 0.15 to 0.4 of it, and some lie between.", "The hybrid's gaps of these glasses can miss those of real films by about 2 eV either way. Silica's is 9.9 eV against a measured 8.9 (Afanas'ev and Stesmans, 2000), and MgO's barriers on GaN are 2.3 eV for holes and 0.1 for electrons, against a measured 1.2 and 2.8 (Supardan and colleagues, 2019)."], "against_photoemission": "This very pair wasn't compared. In the check's HfO₂ on 4H-SiC, the insulator's conduction edge over the channel's valence edge is 0.23 eV above one group's measured value, and the barrier for holes is 0.57 eV above one group's measured value. Nitrogen moves the valence edge, and this design may miss by another amount.", "quench_ps": 13.8, "partly_crystallised": false, "strongest_bragg_peak_of_the_cations": 0.408, "barriers_ev": {"electrons": 0.287, "holes": 1.858}, "r2scan_gap_at_one_k_point_ev": 2.501, "largest_force_left_ev_angstrom": 0.107, "structure_from_learned_potential": {"lattice_angstrom": [[9.228, 5.328, 0.0], [-9.228, 5.328, 0.0], [0.0, 0.0, 44.006]], "sites_fractional": [["Si", 0.9932, 0.4996, 0.6217], ["Si", 0.1615, 0.8355, 0.6227], ["Si", 0.999, 0.0, 0.6251], ["Si", 0.1629, 0.34, 0.6247], ["Si", 0.3251, 0.6672, 0.6216], ["Si", 0.3372, 0.1765, 0.6253], ["Si", 0.4997, 0.5065, 0.6235], ["Si", 0.6695, 0.8362, 0.6228], ["Si", 0.494, 0.0029, 0.6216], ["Si", 0.6687, 0.3311, 0.6236], ["Si", 0.8269, 0.6603, 0.6237], ["Si", 0.8318, 0.1667, 0.6226], ["C", 0.1623, 0.6687, 0.6082], ["C", 0.329, 0.0048, 0.609], ["C", 0.1669, 0.1718, 0.6111], ["C", 0.3312, 0.5029, 0.6093], ["C", 0.4973, 0.834, 0.6098], ["C", 0.5021, 0.3393, 0.6097], ["C", 0.6643, 0.6687, 0.6085], ["C", 0.8338, 0.001, 0.6089], ["C", 0.6639, 0.1642, 0.6078], ["C", 0.8294, 0.4979, 0.6076], ["C", 0.9951, 0.8322, 0.6092], ["C", 0.9976, 0.3343, 0.6084], ["Si", 0.1657, 0.667, 0.5653], ["Si", 0.3323, 0.0016, 0.5658], ["Si", 0.1668, 0.1676, 0.5668], ["Si", 0.333, 0.5001, 0.5658], ["Si", 0.4998, 0.8334, 0.5657], ["Si", 0.5005, 0.3346, 0.5663], ["Si", 0.6663, 0.6668, 0.5657], ["Si", 0.8337, 0.9999, 0.5659], ["Si", 0.6663, 0.1665, 0.5654], ["Si", 0.8323, 0.4995, 0.5654], ["Si", 0.9989, 0.8331, 0.5662], ["Si", 0.9995, 0.3331, 0.5656], ["C", 0.1667, 0.5, 0.5513], ["C", 0.3333, 0.8333, 0.5513], ["C", 0.1667, 1.0, 0.5513], ["C", 0.3333, 0.3333, 0.5513], ["C", 0.5, 0.6667, 0.5513], ["C", 0.5, 0.1667, 0.5513], ["C", 0.6667, 0.5, 0.5513], ["C", 0.8333, 0.8333, 0.5513], ["C", 0.6667, 1.0, 0.5513], ["C", 0.8333, 0.3333, 0.5513], ["C", 0.0, 0.6667, 0.5513], ["C", 0.0, 0.1667, 0.5513], ["Si", 0.1667, 0.5, 0.5083], ["Si", 0.3333, 0.8333, 0.5083], ["Si", 0.1667, 1.0, 0.5083], ["Si", 0.3333, 0.3333, 0.5083], ["Si", 0.5, 0.6667, 0.5083], ["Si", 0.5, 0.1667, 0.5083], ["Si", 0.6667, 0.5, 0.5083], ["Si", 0.8333, 0.8333, 0.5083], ["Si", 0.6667, 1.0, 0.5083], ["Si", 0.8333, 0.3333, 0.5083], ["Si", 0.0, 0.6667, 0.5083], ["Si", 0.0, 0.1667, 0.5083], ["C", 0.1667, 0.6667, 0.494], ["C", 0.3333, 0.0, 0.494], ["C", 0.1667, 0.1667, 0.494], ["C", 0.3333, 0.5, 0.494], ["C", 0.5, 0.8333, 0.494], ["C", 0.5, 0.3333, 0.494], ["C", 0.6667, 0.6667, 0.494], ["C", 0.8333, 0.0, 0.494], ["C", 0.6667, 0.1667, 0.494], ["C", 0.8333, 0.5, 0.494], ["C", 0.0, 0.8333, 0.494], ["C", 0.0, 0.3333, 0.494], ["Si", 0.1667, 0.6667, 0.4511], ["Si", 0.3333, 0.0, 0.4511], ["Si", 0.1667, 0.1667, 0.4511], ["Si", 0.3333, 0.5, 0.4511], ["Si", 0.5, 0.8333, 0.4511], ["Si", 0.5, 0.3333, 0.4511], ["Si", 0.6667, 0.6667, 0.4511], ["Si", 0.8333, 0.0, 0.4511], ["Si", 0.6667, 0.1667, 0.4511], ["Si", 0.8333, 0.5, 0.4511], ["Si", 0.0, 0.8333, 0.4511], ["Si", 0.0, 0.3333, 0.4511], ["C", 1.0, 0.5, 0.4369], ["C", 0.1667, 0.8333, 0.4369], ["C", 0.0, 0.0, 0.4369], ["C", 0.1667, 0.3333, 0.4369], ["C", 0.3333, 0.6667, 0.4369], ["C", 0.3333, 0.1667, 0.4369], ["C", 0.5, 0.5, 0.4369], ["C", 0.6667, 0.8333, 0.4369], ["C", 0.5, 1.0, 0.4369], ["C", 0.6667, 0.3333, 0.4369], ["C", 0.8333, 0.6667, 0.4369], ["C", 0.8333, 0.1667, 0.4369], ["Si", 1.0, 0.5, 0.3939], ["Si", 0.1667, 0.8333, 0.3939], ["Si", 0.0, 0.0, 0.3939], ["Si", 0.1667, 0.3333, 0.3939], ["Si", 0.3333, 0.6667, 0.3939], ["Si", 0.3333, 0.1667, 0.3939], ["Si", 0.5, 0.5, 0.3939], ["Si", 0.6667, 0.8333, 0.3939], ["Si", 0.5, 1.0, 0.3939], ["Si", 0.6667, 0.3333, 0.3939], ["Si", 0.8333, 0.6667, 0.3939], ["Si", 0.8333, 0.1667, 0.3939], ["C", 0.1667, 0.6667, 0.3795], ["C", 0.3333, 0.0, 0.3795], ["C", 0.1667, 0.1667, 0.3795], ["C", 0.3333, 0.5, 0.3795], ["C", 0.5, 0.8333, 0.3795], ["C", 0.5, 0.3333, 0.3795], ["C", 0.6667, 0.6667, 0.3795], ["C", 0.8333, 0.0, 0.3795], ["C", 0.6667, 0.1667, 0.3795], ["C", 0.8333, 0.5, 0.3795], ["C", 0.0, 0.8333, 0.3795], ["C", 0.0, 0.3333, 0.3795], ["H", 0.1667, 0.6667, 0.3552], ["H", 0.3333, 0.0, 0.3552], ["H", 0.1667, 0.1667, 0.3552], ["H", 0.3333, 0.5, 0.3552], ["H", 0.5, 0.8333, 0.3552], ["H", 0.5, 0.3333, 0.3552], ["H", 0.6667, 0.6667, 0.3552], ["H", 0.8333, 0.0, 0.3552], ["H", 0.6667, 0.1667, 0.3552], ["H", 0.8333, 0.5, 0.3552], ["H", 0.0, 0.8333, 0.3552], ["H", 0.0, 0.3333, 0.3552], ["Si", 0.0014, 0.5026, 0.9997], ["Si", 0.1641, 0.8316, 0.0003], ["Si", 0.9992, 0.0002, 0.9998], ["Si", 0.1701, 0.334, 0.0021], ["Si", 0.3369, 0.666, 0.0], ["Si", 0.3345, 0.1663, 0.0023], ["Si", 0.4996, 0.4991, 0.0005], ["Si", 0.6645, 0.8322, 0.9969], ["Si", 0.5025, 0.0006, 0.9987], ["Si", 0.6675, 0.3351, 0.0005], ["Si", 0.8324, 0.6676, 0.0001], ["Si", 0.8388, 0.1718, 0.9986], ["C", 0.1683, 0.6673, 0.0135], ["C", 0.3334, 0.9978, 0.0139], ["C", 0.1661, 0.1644, 0.0149], ["C", 0.3357, 0.5005, 0.0154], ["C", 0.5018, 0.8346, 0.0136], ["C", 0.5004, 0.3336, 0.0152], ["C", 0.6659, 0.6673, 0.0136], ["C", 0.8322, 0.0003, 0.0126], ["C", 0.6693, 0.168, 0.0133], ["C", 0.8351, 0.5016, 0.0141], ["C", 0.9994, 0.8341, 0.0145], ["C", 0.0023, 0.3369, 0.0145], ["Si", 0.1669, 0.6667, 0.057], ["Si", 0.3334, 0.9991, 0.0571], ["Si", 0.1661, 0.1659, 0.0576], ["Si", 0.3341, 0.5004, 0.0576], ["Si", 0.5009, 0.8338, 0.0566], ["Si", 0.5002, 0.3337, 0.0577], ["Si", 0.6664, 0.6672, 0.0568], ["Si", 0.8326, 0.9997, 0.0563], ["Si", 0.6673, 0.1666, 0.0567], ["Si", 0.8338, 0.5002, 0.0571], ["Si", 0.9997, 0.8336, 0.0573], ["Si", 0.9999, 0.3341, 0.0572], ["C", 0.1667, 0.5, 0.0714], ["C", 0.3333, 0.8333, 0.0714], ["C", 0.1667, 1.0, 0.0714], ["C", 0.3333, 0.3333, 0.0714], ["C", 0.5, 0.6667, 0.0714], ["C", 0.5, 0.1667, 0.0714], ["C", 0.6667, 0.5, 0.0714], ["C", 0.8333, 0.8333, 0.0714], ["C", 0.6667, 1.0, 0.0714], ["C", 0.8333, 0.3333, 0.0714], ["C", 0.0, 0.6667, 0.0714], ["C", 0.0, 0.1667, 0.0714], ["Si", 0.1667, 0.5, 0.1144], ["Si", 0.3333, 0.8333, 0.1144], ["Si", 0.1667, 1.0, 0.1144], ["Si", 0.3333, 0.3333, 0.1144], ["Si", 0.5, 0.6667, 0.1144], ["Si", 0.5, 0.1667, 0.1144], ["Si", 0.6667, 0.5, 0.1144], ["Si", 0.8333, 0.8333, 0.1144], ["Si", 0.6667, 1.0, 0.1144], ["Si", 0.8333, 0.3333, 0.1144], ["Si", 0.0, 0.6667, 0.1144], ["Si", 0.0, 0.1667, 0.1144], ["C", 0.1667, 0.6667, 0.1288], ["C", 0.3333, 0.0, 0.1288], ["C", 0.1667, 0.1667, 0.1288], ["C", 0.3333, 0.5, 0.1288], ["C", 0.5, 0.8333, 0.1288], ["C", 0.5, 0.3333, 0.1288], ["C", 0.6667, 0.6667, 0.1288], ["C", 0.8333, 0.0, 0.1288], ["C", 0.6667, 0.1667, 0.1288], ["C", 0.8333, 0.5, 0.1288], ["C", 0.0, 0.8333, 0.1288], ["C", 0.0, 0.3333, 0.1288], ["Si", 0.1667, 0.6667, 0.1717], ["Si", 0.3333, 0.0, 0.1717], ["Si", 0.1667, 0.1667, 0.1717], ["Si", 0.3333, 0.5, 0.1717], ["Si", 0.5, 0.8333, 0.1717], ["Si", 0.5, 0.3333, 0.1717], ["Si", 0.6667, 0.6667, 0.1717], ["Si", 0.8333, 0.0, 0.1717], ["Si", 0.6667, 0.1667, 0.1717], ["Si", 0.8333, 0.5, 0.1717], ["Si", 0.0, 0.8333, 0.1717], ["Si", 0.0, 0.3333, 0.1717], ["C", 1.0, 0.5, 0.1858], ["C", 0.1667, 0.8333, 0.1858], ["C", 0.0, 0.0, 0.1858], ["C", 0.1667, 0.3333, 0.1858], ["C", 0.3333, 0.6667, 0.1858], ["C", 0.3333, 0.1667, 0.1858], ["C", 0.5, 0.5, 0.1858], ["C", 0.6667, 0.8333, 0.1858], ["C", 0.5, 1.0, 0.1858], ["C", 0.6667, 0.3333, 0.1858], ["C", 0.8333, 0.6667, 0.1858], ["C", 0.8333, 0.1667, 0.1858], ["Si", 1.0, 0.5, 0.2289], ["Si", 0.1667, 0.8333, 0.2289], ["Si", 0.0, 0.0, 0.2289], ["Si", 0.1667, 0.3333, 0.2289], ["Si", 0.3333, 0.6667, 0.2289], ["Si", 0.3333, 0.1667, 0.2289], ["Si", 0.5, 0.5, 0.2289], ["Si", 0.6667, 0.8333, 0.2289], ["Si", 0.5, 1.0, 0.2289], ["Si", 0.6667, 0.3333, 0.2289], ["Si", 0.8333, 0.6667, 0.2289], ["Si", 0.8333, 0.1667, 0.2289], ["C", 0.1667, 0.6667, 0.2432], ["C", 0.3333, 0.0, 0.2432], ["C", 0.1667, 0.1667, 0.2432], ["C", 0.3333, 0.5, 0.2432], ["C", 0.5, 0.8333, 0.2432], ["C", 0.5, 0.3333, 0.2432], ["C", 0.6667, 0.6667, 0.2432], ["C", 0.8333, 0.0, 0.2432], ["C", 0.6667, 0.1667, 0.2432], ["C", 0.8333, 0.5, 0.2432], ["C", 0.0, 0.8333, 0.2432], ["C", 0.0, 0.3333, 0.2432], ["H", 0.1667, 0.6667, 0.2675], ["H", 0.3333, 0.0, 0.2675], ["H", 0.1667, 0.1667, 0.2675], ["H", 0.3333, 0.5, 0.2675], ["H", 0.5, 0.8333, 0.2675], ["H", 0.5, 0.3333, 0.2675], ["H", 0.6667, 0.6667, 0.2675], ["H", 0.8333, 0.0, 0.2675], ["H", 0.6667, 0.1667, 0.2675], ["H", 0.8333, 0.5, 0.2675], ["H", 0.0, 0.8333, 0.2675], ["H", 0.0, 0.3333, 0.2675], ["Hf", 0.9089, 0.0429, 0.8132], ["O", 0.8056, 0.637, 0.6595], ["O", 0.645, 0.6752, 0.7782], ["O", 0.3583, 0.2026, 0.6629], ["O", 0.9544, 0.022, 0.8584], ["Hf", 0.3437, 0.9505, 0.8108], ["O", 0.1017, 0.6679, 0.8965], ["O", 0.0049, 0.5099, 0.9609], ["O", 0.143, 0.539, 0.7789], ["Hf", 0.1035, 0.4873, 0.6913], ["O", 0.4928, 0.9895, 0.8718], ["O", 0.3521, 0.4374, 0.7952], ["O", 0.8267, 0.1627, 0.6595], ["O", 0.1044, 0.3138, 0.8539], ["Hf", 0.9244, 0.1975, 0.7496], ["O", 0.6006, 0.5102, 0.8351], ["O", 0.4699, 0.632, 0.7254], ["O", 0.434, 0.7752, 0.9052], ["O", 0.5006, 0.8862, 0.7047], ["O", 0.8821, 0.5745, 0.7786], ["O", 0.1958, 0.8321, 0.78], ["O", 0.1676, 0.8385, 0.6602], ["N", 0.6675, 0.3096, 0.662], ["Hf", 0.6648, 0.1284, 0.6869], ["O", 0.3127, 0.9497, 0.9111], ["O", 0.8659, 0.194, 0.9617], ["O", 0.7504, 0.038, 0.9062], ["O", 0.9925, 0.5006, 0.6586], ["Hf", 0.7858, 0.6503, 0.8048], ["Hf", 0.2373, 0.3171, 0.8876], ["Hf", 0.0865, 0.9475, 0.7671], ["Hf", 0.8247, 0.9146, 0.9276], ["O", 0.5065, 0.0046, 0.9619], ["Hf", 0.8934, 0.1849, 0.8738], ["O", 0.4903, 0.4565, 0.9032], ["Hf", 0.9549, 0.5155, 0.8656], ["O", 0.4941, 0.4893, 0.9625], ["O", 0.1622, 0.3659, 0.6619], ["Hf", 0.4365, 0.1659, 0.7491], ["N", 0.5747, 0.3658, 0.7761], ["Hf", 0.0375, 0.3496, 0.9376], ["O", 0.4805, 0.0021, 0.6595], ["Hf", 0.5052, 0.5018, 0.7528], ["O", 0.5582, 0.2058, 0.9082], ["O", 0.9993, 0.9966, 0.6617], ["Hf", 0.1738, 0.4419, 0.8123], ["O", 0.7659, 0.0373, 0.7835], ["Hf", 0.5406, 0.9945, 0.9176], ["N", 0.8759, 0.6578, 0.8503], ["Hf", 0.6822, 0.5789, 0.8785], ["Hf", 0.3978, 0.1141, 0.8746], ["O", 0.2879, 0.1175, 0.7873], ["N", 0.9447, 0.874, 0.8042], ["O", 0.8363, 0.3314, 0.841], ["O", 0.9326, 0.3635, 0.8985], ["Hf", 0.7536, 0.4139, 0.7451], ["Hf", 0.4899, 0.7049, 0.6839], ["O", 0.6571, 0.3427, 0.9638], ["Hf", 0.4427, 0.3222, 0.8138], ["O", 0.6651, 0.5251, 0.7217], ["O", 0.3828, 0.8049, 0.8268], ["Hf", 0.175, 0.9949, 0.9346], ["Hf", 0.4687, 0.6376, 0.9316], ["O", 0.0124, 0.0627, 0.7464], ["O", 0.3477, 0.6567, 0.9635], ["O", 0.7692, 0.0865, 0.721], ["O", 0.5115, 0.0512, 0.7791], ["O", 0.3371, 0.1659, 0.9645], ["N", 0.6042, 0.2362, 0.7195], ["Sr", 0.5615, 0.8599, 0.7575], ["O", 0.7592, 0.0688, 0.8384], ["N", 0.2256, 0.9285, 0.8517], ["O", 0.8006, 0.5232, 0.9042], ["N", 0.9925, 0.8589, 0.9095], ["O", 0.0779, 0.3347, 0.7213], ["O", 0.2826, 0.0024, 0.7234], ["O", 0.2937, 0.1809, 0.9093], ["O", 0.212, 0.6866, 0.7151], ["Hf", 0.0781, 0.65, 0.7534], ["O", 0.4968, 0.5185, 0.6625], ["Hf", 0.5476, 0.3654, 0.6859], ["O", 0.0395, 0.1913, 0.9089], ["O", 0.0056, 0.7875, 0.7378], ["Hf", 0.2992, 0.781, 0.8708], ["O", 0.3378, 0.2595, 0.8542], ["O", 0.9442, 0.4877, 0.723], ["O", 0.1728, 0.3326, 0.9656], ["O", 0.6831, 0.7395, 0.9007], ["Hf", 0.3091, 0.8813, 0.6924], ["Hf", 0.9681, 0.6582, 0.9318], ["O", 0.5095, 0.1722, 0.8302], ["Sr", 0.1595, 0.1805, 0.696], ["O", 0.3114, 0.6643, 0.661], ["Hf", 0.0157, 0.8713, 0.8607], ["O", 0.6687, 0.8297, 0.6611], ["O", 0.0373, 0.2403, 0.7957], ["O", 0.8129, 0.2917, 0.7722], ["O", 0.3885, 0.3104, 0.7268], ["N", 0.6586, 0.8192, 0.9575], ["O", 0.2535, 0.4764, 0.9134], ["Hf", 0.6987, 0.1779, 0.8086], ["O", 0.148, 0.5771, 0.8456], ["Hf", 0.5001, 0.3185, 0.9367], ["Sr", 0.866, 0.8016, 0.6963], ["O", 0.8398, 0.6695, 0.9632], ["O", 0.1453, 0.8255, 0.9624], ["O", 0.0021, 0.9977, 0.9618]]}, "structure_after_r2scan": {"lattice_angstrom": [[9.228, 5.328, 0.0], [-9.228, 5.328, 0.0], [0.0, 0.0, 44.006]], "sites_fractional": [["Si", 0.9947, 0.499, 0.6216], ["Si", 0.1625, 0.8344, 0.6228], ["Si", 0.9994, 0.9985, 0.6251], ["Si", 0.163, 0.3382, 0.6242], ["Si", 0.3263, 0.666, 0.6214], ["Si", 0.3388, 0.1763, 0.6251], ["Si", 0.4989, 0.505, 0.6229], ["Si", 0.6702, 0.8352, 0.6222], ["Si", 0.4949, 0.0016, 0.6214], ["Si", 0.6697, 0.3292, 0.6233], ["Si", 0.8239, 0.6561, 0.6236], ["Si", 0.8325, 0.1656, 0.6223], ["C", 0.1635, 0.6681, 0.6082], ["C", 0.3297, 0.0037, 0.609], ["C", 0.1672, 0.1702, 0.6111], ["C", 0.331, 0.5015, 0.6089], ["C", 0.4979, 0.8332, 0.6095], ["C", 0.5033, 0.3389, 0.6095], ["C", 0.6642, 0.6676, 0.6081], ["C", 0.8349, 0.0004, 0.6087], ["C", 0.6644, 0.1626, 0.6076], ["C", 0.8306, 0.497, 0.6075], ["C", 0.9944, 0.8295, 0.6097], ["C", 0.9978, 0.3335, 0.6083], ["Si", 0.1659, 0.6669, 0.5653], ["Si", 0.3324, 0.0013, 0.5659], ["Si", 0.1668, 0.1673, 0.5668], ["Si", 0.3329, 0.4998, 0.5656], ["Si", 0.4998, 0.8332, 0.5657], ["Si", 0.5009, 0.3347, 0.5661], ["Si", 0.6664, 0.6666, 0.5655], ["Si", 0.8339, 0.9998, 0.5658], ["Si", 0.6664, 0.1661, 0.5653], ["Si", 0.8326, 0.4992, 0.5654], ["Si", 0.9986, 0.8323, 0.5663], ["Si", 0.9995, 0.3329, 0.5656], ["C", 0.1667, 0.5, 0.5513], ["C", 0.3333, 0.8333, 0.5513], ["C", 0.1667, 1.0, 0.5513], ["C", 0.3333, 0.3333, 0.5513], ["C", 0.5, 0.6667, 0.5513], ["C", 0.5, 0.1667, 0.5513], ["C", 0.6667, 0.5, 0.5513], ["C", 0.8333, 0.8333, 0.5513], ["C", 0.6667, 1.0, 0.5513], ["C", 0.8333, 0.3333, 0.5513], ["C", 0.0, 0.6667, 0.5513], ["C", 0.0, 0.1667, 0.5513], ["Si", 0.1667, 0.5, 0.5083], ["Si", 0.3333, 0.8333, 0.5083], ["Si", 0.1667, 1.0, 0.5083], ["Si", 0.3333, 0.3333, 0.5083], ["Si", 0.5, 0.6667, 0.5083], ["Si", 0.5, 0.1667, 0.5083], ["Si", 0.6667, 0.5, 0.5083], ["Si", 0.8333, 0.8333, 0.5083], ["Si", 0.6667, 1.0, 0.5083], ["Si", 0.8333, 0.3333, 0.5083], ["Si", 0.0, 0.6667, 0.5083], ["Si", 0.0, 0.1667, 0.5083], ["C", 0.1667, 0.6667, 0.494], ["C", 0.3333, 0.0, 0.494], ["C", 0.1667, 0.1667, 0.494], ["C", 0.3333, 0.5, 0.494], ["C", 0.5, 0.8333, 0.494], ["C", 0.5, 0.3333, 0.494], ["C", 0.6667, 0.6667, 0.494], ["C", 0.8333, 0.0, 0.494], ["C", 0.6667, 0.1667, 0.494], ["C", 0.8333, 0.5, 0.494], ["C", 0.0, 0.8333, 0.494], ["C", 0.0, 0.3333, 0.494], ["Si", 0.1667, 0.6667, 0.4511], ["Si", 0.3333, 0.0, 0.4511], ["Si", 0.1667, 0.1667, 0.4511], ["Si", 0.3333, 0.5, 0.4511], ["Si", 0.5, 0.8333, 0.4511], ["Si", 0.5, 0.3333, 0.4511], ["Si", 0.6667, 0.6667, 0.4511], ["Si", 0.8333, 0.0, 0.4511], ["Si", 0.6667, 0.1667, 0.4511], ["Si", 0.8333, 0.5, 0.4511], ["Si", 0.0, 0.8333, 0.4511], ["Si", 0.0, 0.3333, 0.4511], ["C", 1.0, 0.5, 0.4369], ["C", 0.1667, 0.8333, 0.4369], ["C", 0.0, 0.0, 0.4369], ["C", 0.1667, 0.3333, 0.4369], ["C", 0.3333, 0.6667, 0.4369], ["C", 0.3333, 0.1667, 0.4369], ["C", 0.5, 0.5, 0.4369], ["C", 0.6667, 0.8333, 0.4369], ["C", 0.5, 1.0, 0.4369], ["C", 0.6667, 0.3333, 0.4369], ["C", 0.8333, 0.6667, 0.4369], ["C", 0.8333, 0.1667, 0.4369], ["Si", 1.0, 0.5, 0.3939], ["Si", 0.1667, 0.8333, 0.3939], ["Si", 0.0, 0.0, 0.3939], ["Si", 0.1667, 0.3333, 0.3939], ["Si", 0.3333, 0.6667, 0.3939], ["Si", 0.3333, 0.1667, 0.3939], ["Si", 0.5, 0.5, 0.3939], ["Si", 0.6667, 0.8333, 0.3939], ["Si", 0.5, 1.0, 0.3939], ["Si", 0.6667, 0.3333, 0.3939], ["Si", 0.8333, 0.6667, 0.3939], ["Si", 0.8333, 0.1667, 0.3939], ["C", 0.1667, 0.6667, 0.3795], ["C", 0.3333, 0.0, 0.3795], ["C", 0.1667, 0.1667, 0.3795], ["C", 0.3333, 0.5, 0.3795], ["C", 0.5, 0.8333, 0.3795], ["C", 0.5, 0.3333, 0.3795], ["C", 0.6667, 0.6667, 0.3795], ["C", 0.8333, 0.0, 0.3795], ["C", 0.6667, 0.1667, 0.3795], ["C", 0.8333, 0.5, 0.3795], ["C", 0.0, 0.8333, 0.3795], ["C", 0.0, 0.3333, 0.3795], ["H", 0.1667, 0.6667, 0.3552], ["H", 0.3333, 0.0, 0.3552], ["H", 0.1667, 0.1667, 0.3552], ["H", 0.3333, 0.5, 0.3552], ["H", 0.5, 0.8333, 0.3552], ["H", 0.5, 0.3333, 0.3552], ["H", 0.6667, 0.6667, 0.3552], ["H", 0.8333, 0.0, 0.3552], ["H", 0.6667, 0.1667, 0.3552], ["H", 0.8333, 0.5, 0.3552], ["H", 0.0, 0.8333, 0.3552], ["H", 0.0, 0.3333, 0.3552], ["Si", 0.0023, 0.5009, 0.9997], ["Si", 0.1652, 0.8301, 0.0003], ["Si", 0.0005, 0.999, 0.9996], ["Si", 0.1712, 0.3332, 0.0019], ["Si", 0.3378, 0.6649, 0.9998], ["Si", 0.3352, 0.1653, 0.0022], ["Si", 0.5003, 0.4974, 0.0004], ["Si", 0.6651, 0.831, 0.9967], ["Si", 0.5028, 0.9995, 0.9988], ["Si", 0.6684, 0.3338, 0.0004], ["Si", 0.8335, 0.6664, 0.9997], ["Si", 0.8393, 0.1699, 0.9985], ["C", 0.1693, 0.6659, 0.0134], ["C", 0.3339, 0.9969, 0.0138], ["C", 0.1672, 0.1639, 0.0147], ["C", 0.3365, 0.4996, 0.0152], ["C", 0.5021, 0.8335, 0.0135], ["C", 0.5012, 0.3324, 0.015], ["C", 0.667, 0.6661, 0.0133], ["C", 0.8333, 0.9992, 0.0124], ["C", 0.6701, 0.1669, 0.0132], ["C", 0.8359, 0.5006, 0.0139], ["C", 0.0002, 0.8328, 0.0143], ["C", 0.0029, 0.3354, 0.0143], ["Si", 0.1672, 0.6664, 0.0569], ["Si", 0.3333, 0.9989, 0.0571], ["Si", 0.1663, 0.1657, 0.0575], ["Si", 0.3342, 0.5002, 0.0575], ["Si", 0.5009, 0.8335, 0.0565], ["Si", 0.5001, 0.3334, 0.0576], ["Si", 0.6666, 0.6669, 0.0566], ["Si", 0.8327, 0.9994, 0.0563], ["Si", 0.6675, 0.1664, 0.0566], ["Si", 0.8339, 0.5, 0.057], ["Si", 0.9998, 0.8333, 0.0571], ["Si", 0.0, 0.3339, 0.0572], ["C", 0.1667, 0.5, 0.0714], ["C", 0.3333, 0.8333, 0.0714], ["C", 0.1667, 1.0, 0.0714], ["C", 0.3333, 0.3333, 0.0714], ["C", 0.5, 0.6667, 0.0714], ["C", 0.5, 0.1667, 0.0714], ["C", 0.6667, 0.5, 0.0714], ["C", 0.8333, 0.8333, 0.0714], ["C", 0.6667, 1.0, 0.0714], ["C", 0.8333, 0.3333, 0.0714], ["C", 0.0, 0.6667, 0.0714], ["C", 0.0, 0.1667, 0.0714], ["Si", 0.1667, 0.5, 0.1144], ["Si", 0.3333, 0.8333, 0.1144], ["Si", 0.1667, 1.0, 0.1144], ["Si", 0.3333, 0.3333, 0.1144], ["Si", 0.5, 0.6667, 0.1144], ["Si", 0.5, 0.1667, 0.1144], ["Si", 0.6667, 0.5, 0.1144], ["Si", 0.8333, 0.8333, 0.1144], ["Si", 0.6667, 1.0, 0.1144], ["Si", 0.8333, 0.3333, 0.1144], ["Si", 0.0, 0.6667, 0.1144], ["Si", 0.0, 0.1667, 0.1144], ["C", 0.1667, 0.6667, 0.1288], ["C", 0.3333, 0.0, 0.1288], ["C", 0.1667, 0.1667, 0.1288], ["C", 0.3333, 0.5, 0.1288], ["C", 0.5, 0.8333, 0.1288], ["C", 0.5, 0.3333, 0.1288], ["C", 0.6667, 0.6667, 0.1288], ["C", 0.8333, 0.0, 0.1288], ["C", 0.6667, 0.1667, 0.1288], ["C", 0.8333, 0.5, 0.1288], ["C", 0.0, 0.8333, 0.1288], ["C", 0.0, 0.3333, 0.1288], ["Si", 0.1667, 0.6667, 0.1717], ["Si", 0.3333, 0.0, 0.1717], ["Si", 0.1667, 0.1667, 0.1717], ["Si", 0.3333, 0.5, 0.1717], ["Si", 0.5, 0.8333, 0.1717], ["Si", 0.5, 0.3333, 0.1717], ["Si", 0.6667, 0.6667, 0.1717], ["Si", 0.8333, 0.0, 0.1717], ["Si", 0.6667, 0.1667, 0.1717], ["Si", 0.8333, 0.5, 0.1717], ["Si", 0.0, 0.8333, 0.1717], ["Si", 0.0, 0.3333, 0.1717], ["C", 1.0, 0.5, 0.1858], ["C", 0.1667, 0.8333, 0.1858], ["C", 0.0, 0.0, 0.1858], ["C", 0.1667, 0.3333, 0.1858], ["C", 0.3333, 0.6667, 0.1858], ["C", 0.3333, 0.1667, 0.1858], ["C", 0.5, 0.5, 0.1858], ["C", 0.6667, 0.8333, 0.1858], ["C", 0.5, 1.0, 0.1858], ["C", 0.6667, 0.3333, 0.1858], ["C", 0.8333, 0.6667, 0.1858], ["C", 0.8333, 0.1667, 0.1858], ["Si", 1.0, 0.5, 0.2289], ["Si", 0.1667, 0.8333, 0.2289], ["Si", 0.0, 0.0, 0.2289], ["Si", 0.1667, 0.3333, 0.2289], ["Si", 0.3333, 0.6667, 0.2289], ["Si", 0.3333, 0.1667, 0.2289], ["Si", 0.5, 0.5, 0.2289], ["Si", 0.6667, 0.8333, 0.2289], ["Si", 0.5, 1.0, 0.2289], ["Si", 0.6667, 0.3333, 0.2289], ["Si", 0.8333, 0.6667, 0.2289], ["Si", 0.8333, 0.1667, 0.2289], ["C", 0.1667, 0.6667, 0.2432], ["C", 0.3333, 0.0, 0.2432], ["C", 0.1667, 0.1667, 0.2432], ["C", 0.3333, 0.5, 0.2432], ["C", 0.5, 0.8333, 0.2432], ["C", 0.5, 0.3333, 0.2432], ["C", 0.6667, 0.6667, 0.2432], ["C", 0.8333, 0.0, 0.2432], ["C", 0.6667, 0.1667, 0.2432], ["C", 0.8333, 0.5, 0.2432], ["C", 0.0, 0.8333, 0.2432], ["C", 0.0, 0.3333, 0.2432], ["H", 0.1667, 0.6667, 0.2675], ["H", 0.3333, 0.0, 0.2675], ["H", 0.1667, 0.1667, 0.2675], ["H", 0.3333, 0.5, 0.2675], ["H", 0.5, 0.8333, 0.2675], ["H", 0.5, 0.3333, 0.2675], ["H", 0.6667, 0.6667, 0.2675], ["H", 0.8333, 0.0, 0.2675], ["H", 0.6667, 0.1667, 0.2675], ["H", 0.8333, 0.5, 0.2675], ["H", 0.0, 0.8333, 0.2675], ["H", 0.0, 0.3333, 0.2675], ["Hf", 0.9243, 0.0438, 0.8136], ["O", 0.7909, 0.6216, 0.6594], ["O", 0.6578, 0.6765, 0.7776], ["O", 0.3651, 0.2066, 0.6623], ["O", 0.9605, 0.016, 0.8587], ["Hf", 0.3527, 0.9484, 0.8102], ["O", 0.1066, 0.6674, 0.8959], ["O", 0.0068, 0.5063, 0.9607], ["O", 0.1505, 0.5335, 0.7786], ["Hf", 0.1076, 0.4857, 0.6907], ["O", 0.5007, 0.9874, 0.8722], ["O", 0.3634, 0.4373, 0.7948], ["O", 0.8282, 0.1601, 0.6593], ["O", 0.1077, 0.3049, 0.8531], ["Hf", 0.9353, 0.1953, 0.7494], ["O", 0.6097, 0.5089, 0.835], ["O", 0.4822, 0.6329, 0.7249], ["O", 0.4403, 0.7723, 0.9052], ["O", 0.5067, 0.8867, 0.7044], ["O", 0.8932, 0.575, 0.7783], ["O", 0.2068, 0.8299, 0.7792], ["O", 0.17, 0.8369, 0.6604], ["N", 0.6697, 0.3052, 0.6616], ["Hf", 0.6684, 0.1239, 0.6871], ["O", 0.3178, 0.9459, 0.9109], ["O", 0.8666, 0.1898, 0.9614], ["O", 0.755, 0.0341, 0.906], ["O", 0.9957, 0.5016, 0.6585], ["Hf", 0.7967, 0.6501, 0.8045], ["Hf", 0.2414, 0.3128, 0.8873], ["Hf", 0.0978, 0.9469, 0.7661], ["Hf", 0.8292, 0.9111, 0.928], ["O", 0.5064, 0.0031, 0.9619], ["Hf", 0.8972, 0.1795, 0.8738], ["O", 0.4965, 0.4528, 0.9027], ["Hf", 0.9623, 0.5128, 0.8653], ["O", 0.4954, 0.4865, 0.9624], ["O", 0.1627, 0.3631, 0.6613], ["Hf", 0.4455, 0.1673, 0.7483], ["N", 0.5838, 0.3646, 0.7756], ["Hf", 0.0383, 0.3445, 0.9377], ["O", 0.483, 0.0003, 0.6593], ["Hf", 0.5151, 0.5024, 0.7528], ["O", 0.5621, 0.2018, 0.9086], ["O", 0.0006, 0.9932, 0.6617], ["Hf", 0.184, 0.4389, 0.8119], ["O", 0.7808, 0.0372, 0.7836], ["Hf", 0.5458, 0.9905, 0.9182], ["N", 0.8838, 0.6564, 0.8499], ["Hf", 0.6895, 0.5768, 0.8787], ["Hf", 0.4057, 0.1117, 0.8744], ["O", 0.2979, 0.1162, 0.7868], ["N", 0.9574, 0.8736, 0.8037], ["O", 0.844, 0.3308, 0.8401], ["O", 0.9398, 0.361, 0.8978], ["Hf", 0.7631, 0.4127, 0.7449], ["Hf", 0.4943, 0.7035, 0.6835], ["O", 0.6595, 0.3414, 0.9637], ["Hf", 0.4534, 0.3215, 0.814], ["O", 0.6783, 0.5283, 0.7217], ["O", 0.391, 0.804, 0.8269], ["Hf", 0.1811, 0.9923, 0.9347], ["Hf", 0.4714, 0.6343, 0.932], ["O", 0.0221, 0.0596, 0.7449], ["O", 0.349, 0.6541, 0.9632], ["O", 0.7765, 0.0852, 0.7212], ["O", 0.5219, 0.0497, 0.7786], ["O", 0.3391, 0.1639, 0.9643], ["N", 0.6139, 0.2378, 0.719], ["Sr", 0.5779, 0.8634, 0.7569], ["O", 0.7691, 0.0664, 0.8378], ["N", 0.2344, 0.9263, 0.8514], ["O", 0.808, 0.5202, 0.9038], ["N", 0.9993, 0.8561, 0.9094], ["O", 0.084, 0.3328, 0.7205], ["O", 0.2896, 0.003, 0.723], ["O", 0.2976, 0.1765, 0.9088], ["O", 0.2201, 0.6853, 0.7148], ["Hf", 0.0882, 0.648, 0.7533], ["O", 0.4947, 0.5175, 0.6618], ["Hf", 0.5619, 0.3763, 0.6849], ["O", 0.0439, 0.1879, 0.9088], ["O", 0.0165, 0.7861, 0.7371], ["Hf", 0.3062, 0.779, 0.871], ["O", 0.345, 0.2577, 0.8539], ["O", 0.9525, 0.4873, 0.7224], ["O", 0.1755, 0.3324, 0.9653], ["O", 0.6906, 0.7371, 0.9008], ["Hf", 0.3137, 0.8796, 0.6921], ["Hf", 0.9727, 0.6543, 0.9321], ["O", 0.5181, 0.1698, 0.8301], ["Sr", 0.1676, 0.1799, 0.6951], ["O", 0.3159, 0.6643, 0.6608], ["Hf", 0.0243, 0.8675, 0.8613], ["O", 0.6698, 0.8284, 0.6604], ["O", 0.052, 0.239, 0.7945], ["O", 0.8232, 0.2897, 0.7719], ["O", 0.4, 0.313, 0.7259], ["N", 0.6595, 0.8197, 0.9571], ["O", 0.2589, 0.4735, 0.9124], ["Hf", 0.7086, 0.1751, 0.8082], ["O", 0.1563, 0.5727, 0.8456], ["Hf", 0.5028, 0.3152, 0.9368], ["Sr", 0.8734, 0.7951, 0.696], ["O", 0.842, 0.6682, 0.9625], ["O", 0.149, 0.8229, 0.9623], ["O", 0.0052, 0.9957, 0.9616]]}, "definitions": "The barrier for holes is the channel's valence edge less the insulator's, and that for electrons is the insulator's conduction edge less the channel's. By our own rule, the glass's valence edge passes over one filled level for every 20 anions, which in oxides usually puts it 0.2 to 0.7 eV under the highest, and with nitrogen can put it further. Its conduction edge passes over up to as many empty levels that are spread over fewer than ten atoms.", "run_times": ["r²SCAN and HSE06 on the channel's crystal (8 atoms): 8 s on 16 vCPUs (Intel Xeon).", "melt, quench and vibrations of the glass with PET-MAD, 6 runs (101 atoms): 3,575 to 3,692 s each on 4 vCPUs (AMD EPYC).", "r²SCAN relaxation of the glass in the DFT code, 6 runs (101 atoms): 196 to 659 s each on 16 vCPUs (AMD EPYC, Intel Xeon).", "levels of the glass in the DFT code, once with HSE06 and twice with dielectric-dependent PBE0, 6 runs (101 atoms): 480 to 1,556 s each on 16 vCPUs (AMD EPYC, Intel Xeon).", "melt and quench of the insulator on the channel with PET-MAD, 10 runs (275 atoms): 1,076 to 1,880 s each on 16 vCPUs (AMD EPYC).", "r²SCAN relaxation of the stack in the DFT code, 10 runs (371 atoms): 205 to 982 s each on 16 vCPUs (AMD EPYC, Intel Xeon)."]}